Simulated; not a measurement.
{"fragment": "cyclo[CH2CH2CH2CH2CH2]", "formula": "C5H10", "face": "MnP-type RhSi(011)", "about": "Part of a network of reactions for the thermal atomic layer deposition of RhSi on itself. The slab was cut from the crystal at rev-vdW-DF2's lattice (a = 5.570, b = 3.107, c = 6.393 Å), and is 7.0 Å thick, with its lowest 50% of atoms held and Si outermost. In rev-vdW-DF2 it had the lowest surface energy of 38 endings of 9 low-index faces that aren't polar, each in its smallest cell, at chemical potentials midway between those of the film's equilibria with its two neighbouring solids. In rev-vdW-DF2's tests of this slab with Cl, CO and an adatom, a finer k-mesh than the energies' moved an energy of adsorption by up to 0.02 eV (1.2%), and more held layers by 0.05 eV (3.8%), where the percentages are of those energies' mean size. The film is taken to be this form of the crystal, though it may grow in another, or be amorphous.", "method": "Plane-wave PAW DFT. rev-vdW-DF2 made the structures and vibrations, from starts that learned potentials proposed, and r²SCAN+rVV10, optB88-vdW and RPBE are single points on those structures. optB88-vdW is close kin to rev-vdW-DF2, so their agreement shows little, and RPBE has no dispersion, so it binds large fragments too weakly. A star marks what is adsorbed. Each fragment is alone in its cell on a clean face, where a film that grows is crowded and rough. Energies are electronic, with no zero-point energy unless they say so. The slab is Rh48Si48, with its lowest 48 atoms held, in a cell of 1.58 nm² by 25 Å, with a dipole correction. Its k-mesh is 2×2 shifted for structures and 2×2 shifted for energies, which are extrapolated from a Gaussian smearing of 0.2 eV. Each energy had a search for lower electronic states. rev-vdW-DF2's also tested for a magnet, and the other methods have spin only where it found one. Free molecules and solids were relaxed in rev-vdW-DF2 too, in cells and meshes of their own, and each method has one cutoff for them and the slab. Atoms count as bonded within 1.22 times the sum of their covalent radii plus 0.1 Å, and hollows of different stacking aren't told apart. Wavenumbers are with the slab held still, so by the reduced mass the stretch of a bond to one of its atoms is too low, by up to about half where that atom is much the lighter.", "search": "The learned potential PET-MAD relaxed 112 starts, which were made by docking it at random sites. It then tried 96 changes to the lowest. Another learned potential relaxed 144 more starts. DFT relaxed 5 of the proposed structures.", "known_errors": ["Against 9 binding energies of H, O and small molecules on Ru, Rh and Ir, derived from measurements, the mean absolute error was 0.33 eV (29% of the mean size) in rev-vdW-DF2, 0.49 (43%) in r²SCAN+rVV10, 0.33 (29%) in optB88-vdW and 0.29 (25%) in RPBE. In rev-vdW-DF2, all of them were too strong. RPBE's error is mostly that of NH₃ and two alkanes, which it binds too weakly or not at all. In rev-vdW-DF2, 7 differences between them of over 0.2 eV (0.61 on average) were 25% off, and 100% had the right sign. So rev-vdW-DF2 missed our pass mark (0.2 eV and 25%, with differences under 50% off and 85% right in sign). Trends between faces are barely tested. No measured case had a halogen, a precursor or a large ligand, or was on Mo or a compound.", "A random 75 early fragments were searched again, about three times as hard and from another seed. In rev-vdW-DF2 that found a state over 0.1 eV lower (3% of a mean formation energy) in 6 of them, by at most 0.8 eV. The larger ones among them had had about 50 to 65 starts on PET-MAD, where later ones have 112."], "adsorption_energy_eV": {"reaction": "cyclo[CH2CH2CH2CH2CH2](g) → cyclo[CH2CH2CH2CH2CH2]*", "rev-vdW-DF2": -0.5, "r²SCAN+rVV10": -0.56, "optB88-vdW": -0.6, "RPBE": 0.29, "range": "0.89 eV, 183% of their mean size (0.10 eV without RPBE)", "signs": "differ, but only by RPBE's"}, "formation_energy_eV": {"reaction": "5 CH4(g) → cyclo[CH2CH2CH2CH2CH2]* + 5 H2(g)", "rev-vdW-DF2": 2.96, "r²SCAN+rVV10": 3.37, "optB88-vdW": 2.88, "RPBE": 4.39, "range": "1.51 eV, 44% of their mean size (0.49 eV without RPBE)", "signs": "agree"}, "desorption": {"about": "Whole, by detailed balance with an ideal gas, assuming that every collision sticks with no barrier, on 15 sites a nm². It may react sooner. The adsorbate's atoms vibrate harmonically on a rigid slab, with imaginary modes and those under 50 cm⁻¹ raised to that, which understates the entropy of what is loosely bound.", "°C": [200, 300, 400], "rev-vdW-DF2_zero_point_change_on_adsorbing_eV": -0.02, "free_energy_of_adsorption_at_10_Pa_eV": {"rev-vdW-DF2": [0.66, 0.9, 1.14], "r²SCAN+rVV10": [0.61, 0.85, 1.08], "optB88-vdW": [0.57, 0.81, 1.04]}, "log10_rate_constant_per_s": {"rev-vdW-DF2": [11.1, 11.9, 12.4], "r²SCAN+rVV10": [10.5, 11.4, 12.0], "optB88-vdW": [10.0, 11.0, 11.7], "range": [1.1, 0.9, 0.7]}, "unbound_at_this_structure_or_too_weakly_bound_for_a_rate_in": ["RPBE"]}, "in_rev-vdW-DF2": {"bonded": "no bond to the slab", "bonds_to_the_slab_Å": "none, and the nearest contact is 2.44 Å", "own_bonds_Å": {"C1–C4": 1.54, "C4–C7": 1.53, "C7–C10": 1.53, "C1–C13": 1.55, "C10–C13": 1.54}, "bader_charge_e": -0.03, "bader_charges_e": {"C1": 0.03, "C4": 0.03, "C7": 0.04, "C10": 0.03, "C13": 0.03}, "work_function_eV": {"clean": 4.84, "with_it": 4.62}, "largest_move_of_a_slab_atom_Å": 0.02, "wavenumbers_cm-1": "33 40 62 73 94 98 117 262 535 605 729 792 834 872 883 893 936 965 1015 1031 1132 1157 1166 1193 1223 1256 1261 1276 1295 1296 1402 1415 1420 1425 1444 2761 2820 2892 2901 2910 2944 2959 2975 2985 2991", "poses_and_their_eV_above_it_on_the_structures_mesh": [["no bond to the slab", 0.0], ["no bond to the slab", 0.02]], "structure_Å": "C1 0.00 0.00 3.31; H2 0.44 0.02 4.32; H3 0.79 -0.39 2.64; C4 -0.45 1.41 2.89; H5 -0.32 1.54 1.80; H6 0.12 2.21 3.38; C7 -1.95 1.45 3.22; H8 -2.10 1.63 4.30; H9 -2.49 2.24 2.68; C10 -2.42 0.04 2.85; H11 -3.40 -0.24 3.29; H12 -2.54 -0.02 1.74; C13 -1.27 -0.89 3.29; H14 -1.17 -1.75 2.60; H15 -1.47 -1.31 4.29"}, "run_times": ["a search for a fragment's poses with the learned potential PET-MAD (111 atoms): 592 s on 16 vCPUs (AMD EPYC).", "relaxations with a learned potential, and not DFT (111 atoms): 27 s on one shared H100.", "rev-vdW-DF2 relaxation of a slab, 6 runs (96 to 111 atoms): 34 to 667 s each on 16 vCPUs (AMD EPYC, Intel Xeon).", "rev-vdW-DF2 single point on a slab, with a search for lower electronic states, 3 runs (96 to 111 atoms): 30 to 238 s each on 16 vCPUs (AMD EPYC).", "r²SCAN+rVV10 single point on a slab, with a search for lower electronic states, 2 runs (96 to 111 atoms): 138 to 191 s each on 16 vCPUs (AMD EPYC, Intel Xeon).", "optB88-vdW single point on a slab, with a search for lower electronic states, 2 runs (96 to 111 atoms): 26 to 39 s each on 16 vCPUs (AMD EPYC).", "RPBE single point on a slab, with a search for lower electronic states, 2 runs (96 to 111 atoms): 19 to 50 s each on 16 vCPUs (AMD EPYC, Intel Xeon).", "rev-vdW-DF2 force constants of an adsorbate by finite differences in the DFT code, 3 runs (111 atoms): 617 to 1,098 s each on 16 vCPUs (AMD EPYC, Intel Xeon)."]}